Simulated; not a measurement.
{"formula": "Ba3Zn9In2", "space_group": "Immm", "property": "optical response and colour of a metal", "method": {"name": "r²SCAN", "program": "dft", "known_error": "In our tests on 21 metals, its reflectance near 633 nm missed the measured one by 4 percentage points in the median, but by 19 to 28 in copper, TiN and AuAl₂, and in an earlier test by 38 in VN."}, "notes": ["The spectrum is that of independent particles, without local fields or spin–orbit coupling. The free electrons' damping isn't calculated, but taken as 0.1 eV. The transitions between bands are smeared by 0.1 eV, and their lifetimes, which would smooth peaks and dips, are left out.", "A reflectance is a flat surface's at normal incidence, and the colour is that of its mirror reflection in daylight. They and ε are means over polarisations. The film is free-standing and has that mean ε, and the sunlight is AM1.5G. The sphere is far smaller than the wavelength, and a value for a range is a mean over photon energy. The dip is the lowest clear local minimum from 390 to 750 nm, and its place is only rough.", "The lowest plasmon is taken as the first energy at which ε₁ rises through zero with an ε₂ under 2, or under 5 if that zero is sharp. The strongest peak of energy loss can lie far higher. Over 8 eV ε₁ often grazes zero, so the plasmon can be many eV wide, and another zero could have counted. Its energy hasn't been tested against measurement."], "values": {"unscreened_plasma_energy_of_free_electrons_eV": 3.48, "least_unscreened_plasma_energy_over_polarisations_eV": 2.96, "polarisation_of_plasmon_and_onset": "along a", "lowest_plasmon_eV": 10.65, "interband_onset_eV": null, "reflectance_percent": {"450 nm": 65, "550 nm": 65, "633 nm": 62, "650 nm": 61}, "permittivity_at_633_nm": {"ε1": -6.8, "ε2": 24}, "dip_in_reflectance": {"wavelength_nm": 670, "reflectance_percent": 61}, "interband_ε2": {"0.5 eV": 100, "0.75 eV": 67, "1 eV": 40, "1.25 eV": 34, "1.5 eV": 24, "2 eV": 23, "3 eV": 10, "5 eV": 3.6}, "plasmonic_quality_−ε1/ε2_at_633_nm": 0.29, "colour_CIELAB": {"L*": 84, "a*": -2, "b*": -1, "C*": 2}, "sunlight_absorbed_by_an_opaque_piece_percent": 33, "daylight_through_a_10_nm_film_percent": 20, "width_of_hyperbolic_range_eV": 0.0, "absorption_of_a_small_sphere_in_water_um2_per_um3": {"400 to 700 nm": 15, "700 to 1350 nm": 4.6}, "mean_interband_ε2_from_800_to_2500_nm": 49}, "structure": {"cell": {"a": 4.678, "b": 9.29, "c": 15.031}, "sites": [["Ba", "2a", 0, 0, 0], ["Ba", "4i", 0, 0, 0.289], ["Zn", "2d", 0.5, 0, 0.5], ["Zn", "8l", 0, 0.2804, 0.1343], ["Zn", "8l", 0, 0.3581, 0.3456], ["In", "4h", 0, 0.1791, 0.5]], "relaxed_in": "r²SCAN", "starting_structure": "a guess, made by putting other elements into a known structure and scaling its cell"}, "ground_state": {"method": "r²SCAN", "program": "dft", "energy_above_hull_meV_per_atom": 145, "magnetic_order": "none"}, "notes_on_the_results": {"notes": ["The free electrons' plasma energy is 3.48 eV (3.8 along a, 3.0 along b and 3.7 along c). The plasmon is given for light polarised along a, where the crystal conducts best. With the transitions between bands, the lowest plasmon lies at 10.65 eV, where that polarisation's ε₁ rises through zero and ε₂, with the free electrons' part, is 0.62.", "For light polarised along a, the ε₂ of the transitions between bands is already over 1 at 0.3 eV, the lowest energy that is looked at, so no onset is given. A clear window, in which it stays under 1 just above the plasmon, is looked for only where the plasmon lies under 5 eV.", "At 633 nm, depending on the polarisation, it reflects 64% along a, 65% along b and 57% along c, a contrast of 7 points by the unrounded values.", "The absorption of a small sphere of it in water has no strong, clear peak between 0.5 and 5 eV, but rises to 148 μm² per μm³ by 5 eV. The sphere's plasmon needs ε₁ near −3.5 and a small ε₂."]}, "run_times": {"this_property": ["r²SCAN single point with independent-particle optics (14 atoms, 189 k-points, 190 bands, k·p interpolation between the k-points): 3.6 min on 4 vCPUs (AMD EPYC)."]}}